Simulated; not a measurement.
{"material": "amorphous Zr₅₃La₄₇ oxynitride with 30% N", "family": "amorphous high-κ oxides", "design": {"base": "La", "second": "Zr", "second_percent": 53, "third": null, "third_percent": 0, "fourth": null, "fourth_percent": 0, "nitrogen": 30}, "nominal_atomic_percent": {"La": 18.54, "N": 18.16, "O": 42.38, "Zr": 20.91}, "method": "One cell of this glass, which learned potentials quenched from the melt and DFT then relaxed. One cell's values scatter about the glass's. Springs kept the hot anions from pairing. So fast a quench leaves more disorder than a real glass has, and the composition may really crystallise or unmix. VASP then calculated the cells in r²SCAN+rVV10 at one k-point, without spin. A cell counts as relaxed if no force is over 0.15 eV/Å. A learned potential proposes how the ions follow a strain or a field, and directions in which it slides are pinned. That can leave one cell's modulus a fifth too high. The moduli are Voigt's averages, an upper bound. Neighbours are counted within 1.32 times the cation's usual distance to its three nearest anions, and their means are over the cations. The mean bond length averages each kind of bond's median. The formation energy is from the elements' crystals and molecules, whose runs had their own cutoff and k-meshes, with no correction. The electrons' responses are plain r²SCAN's. The spectrum is of independent electrons on a finer mesh, with the empty bands raised by HSE06's shift. Tauc's line is fitted where α is 30,000 to 200,000 per cm, and no gap is given where it ends well below the cells' lowest transitions. The index is at 633 nm, from ε∞ in a finite field, with that spectrum's dispersion.", "check_against_measurements": {"summary": "Against measurements on dense films and bulk glasses of oxides and oxynitrides, this method's mean error, and its root-mean-square error in a change, were: density 1% low and 5% (45 cases); Young's modulus 18% low and 21% (29 cases); index 1% high and 3% (34 cases); dielectric constant κ 3% low and 37% (76 cases); Tauc gap 13% low and 23% (31 cases, and 1 with no value). Over amorphous materials of all sorts, they were 1% high and 2% for 50 bond lengths, and 1% high and 13% for 53 coordination numbers. No formation energy or thermal conductivity was compared.", "properties": {"density": {"bar": "met", "least_change_taken_as_resolved": "12%"}, "Young's modulus": {"bar": "missed, with an error in a change of 21% (23% among films), against a bar of 11% and 64% for predicting no change", "least_change_taken_as_resolved": "26%"}, "refractive index": {"bar": "missed, with an error in a change of 4.1% among films, against a bar of 3.5% and 19% for predicting no change", "least_change_taken_as_resolved": "7%"}, "dielectric constant κ": {"bar": "missed, with an error in a change of 37% (45% among films), against a bar of 15% and 90% for predicting no change", "least_change_taken_as_resolved": "57%"}, "Tauc gap": {"bar": "missed, with an error in a change of 23%, against a bar of 9% and 39% for predicting no change", "least_change_taken_as_resolved": "26%"}, "mean bond length": {"bar": "missed, with an error in a change of 2.7% among films, against a bar of 2% and 22% for predicting no change", "least_change_taken_as_resolved": "4%"}, "mean coordination number": {"bar": "missed, with an error in a change of 13% (15% among films), against a bar of 10% and 69% for predicting no change", "least_change_taken_as_resolved": "17%"}}}, "known_limit": "In the comparison with measurements, five of nine films with much La or Zr had a calculated κ of 1.6 to 1.8 times the measured one, though two of LaLuO₃ had a third too little. So a rise in κ that comes from adding either may not be real.", "atoms_in_the_cell": {"La": 19, "N": 19, "O": 42, "Zr": 21}, "density_g_per_cm3": 5.771, "youngs_modulus_gpa": 90.631, "mean_coordination": 5.875, "mean_bond_length_angstrom": 2.309, "formation_energy_ev_per_atom": -3.028, "static_dielectric_constant": 26.061, "refractive_index": 2.318, "tauc_gap_ev": 3.42, "bulk_modulus_gpa": 91.533, "shear_modulus_gpa": 33.945, "electronic_dielectric_constant": 5.075, "hse06_gap_between_levels_at_gamma_ev": 3.407, "failures": [], "structure_from_the_learned_potential": {"cubic_cell_side_angstrom": 11.644, "positions_angstrom": {"La": [[7.281, 2.404, 1.703], [1.382, 8.222, 6.432], [2.084, 11.411, 0.229], [4.305, 2.603, 3.9], [11.055, 11.06, 8.592], [5.614, 5.609, 1.377], [2.736, 6.44, 9.658], [3.063, 3.028, 0.509], [9.16, 8.891, 5.931], [7.736, 5.898, 7.006], [10.209, 10.96, 3.141], [8.514, 8.301, 1.289], [1.73, 2.987, 8.725], [5.139, 8.716, 10.913], [5.725, 3.313, 8.839], [11.597, 5.389, 0.454], [8.886, 5.157, 3.359], [10.502, 1.815, 6.067], [7.931, 0.299, 10.75]], "N": [[9.026, 7.574, 8.083], [4.871, 9.786, 4.61], [9.8, 8.238, 10.758], [9.058, 3.915, 5.695], [3.347, 4.493, 5.155], [1.387, 6.579, 1.962], [3.421, 0.192, 2.177], [3.852, 10.507, 7.977], [3.971, 6.71, 3.16], [0.788, 6.526, 4.797], [6.95, 10.036, 6.576], [7.692, 1.027, 5.652], [10.866, 9.26, 1.696], [6.147, 0.676, 3.05], [5.98, 4.207, 6.658], [6.398, 0.838, 8.885], [6.044, 8.21, 8.802], [10.566, 3.448, 1.867], [7.948, 4.34, 8.836]], "O": [[1.959, 10.343, 5.626], [11.2, 3.642, 7.585], [6.101, 1.051, 0.282], [5.725, 7.154, 5.787], [3.609, 4.698, 8.337], [9.391, 1.449, 8.344], [4.94, 9.095, 1.811], [10.194, 6.656, 2.203], [11.45, 1.054, 4.017], [7.194, 9.798, 11.486], [2.115, 9.068, 0.086], [0.854, 1.647, 1.2], [3.954, 6.81, 0.064], [5.979, 4.432, 10.885], [9.845, 11.051, 6.56], [1.972, 4.502, 10.746], [11.43, 2.572, 10.232], [11.574, 10.94, 10.882], [0.658, 7.087, 10.581], [3.391, 0.797, 5.013], [9.583, 6.507, 5.377], [4.337, 10.871, 11.107], [0.149, 3.763, 4.748], [3.423, 7.368, 7.268], [0.325, 6.228, 7.626], [10.093, 5.284, 10.204], [0.937, 0.96, 7.48], [8.118, 9.885, 3.753], [3.657, 1.681, 7.926], [7.278, 7.021, 11.182], [7.888, 4.77, 1.205], [7.041, 7.021, 2.887], [0.106, 8.867, 8.367], [6.874, 3.681, 3.68], [11.023, 9.138, 4.564], [9.316, 0.665, 1.207], [8.844, 2.752, 11.025], [1.965, 9.128, 3.052], [2.976, 1.507, 10.416], [8.678, 10.475, 9.057], [4.914, 3.437, 1.777], [2.206, 3.641, 2.682]], "Zr": [[11.126, 5.257, 5.997], [4.313, 5.489, 6.522], [5.206, 8.974, 7.134], [9.758, 3.313, 9.084], [6.69, 11.054, 4.592], [2.718, 0.2, 6.797], [10.749, 7.102, 9.105], [10.597, 2.02, 0.388], [7.923, 5.096, 10.797], [3.119, 10.62, 3.911], [5.448, 7.904, 3.839], [0.038, 7.819, 3.123], [5.246, 11.272, 1.521], [11.583, 8.982, 11.473], [0.402, 2.691, 3.033], [2.257, 5.51, 3.744], [8.05, 8.587, 9.55], [7.782, 0.043, 7.469], [4.477, 0.297, 9.32], [7.296, 3.04, 5.517], [2.9, 7.891, 1.649]]}}, "structure_relaxed_by_dft": {"cubic_cell_side_angstrom": 11.648, "positions_angstrom": {"La": [[7.306, 2.411, 1.684], [1.389, 8.233, 6.388], [2.091, 11.411, 0.269], [4.327, 2.622, 3.932], [11.024, 11.085, 8.598], [5.652, 5.612, 1.392], [2.782, 6.426, 9.668], [3.143, 3.025, 0.512], [9.298, 8.924, 6.075], [7.685, 5.927, 6.954], [10.205, 10.959, 3.173], [8.517, 8.303, 1.32], [1.706, 2.977, 8.756], [5.125, 8.733, 10.955], [5.712, 3.299, 8.819], [11.628, 5.384, 0.408], [8.95, 5.128, 3.338], [10.512, 1.827, 6.069], [7.936, 0.29, 10.751]], "N": [[8.931, 7.449, 8.171], [4.878, 9.773, 4.671], [9.843, 8.26, 10.741], [9.075, 3.92, 5.688], [3.29, 4.461, 5.165], [1.375, 6.609, 1.939], [3.447, 0.276, 2.197], [3.845, 10.505, 7.976], [3.975, 6.704, 3.184], [0.802, 6.536, 4.782], [6.987, 9.999, 6.591], [7.621, 1.038, 5.675], [10.862, 9.275, 1.707], [6.236, 0.63, 3.032], [5.924, 4.194, 6.612], [6.387, 0.825, 8.9], [5.996, 8.221, 8.847], [10.581, 3.498, 1.882], [7.932, 4.327, 8.801]], "O": [[1.965, 10.372, 5.598], [11.189, 3.641, 7.596], [6.083, 1.091, 0.267], [5.69, 7.132, 5.816], [3.596, 4.669, 8.346], [9.379, 1.422, 8.39], [4.932, 9.126, 1.867], [10.204, 6.676, 2.208], [11.439, 1.069, 4.023], [7.202, 9.809, 11.503], [2.172, 9.053, 0.075], [0.813, 1.617, 1.211], [3.981, 6.808, 0.104], [5.966, 4.437, 10.869], [9.826, 11.148, 6.53], [1.966, 4.501, 10.776], [11.414, 2.57, 10.245], [0.011, 10.874, 10.835], [0.683, 7.135, 10.487], [3.462, 0.807, 5.038], [9.618, 6.516, 5.423], [4.331, 10.884, 11.123], [0.143, 3.788, 4.715], [3.403, 7.356, 7.315], [0.353, 6.222, 7.631], [10.103, 5.287, 10.185], [0.926, 0.957, 7.483], [8.157, 9.864, 3.783], [3.652, 1.678, 7.945], [7.31, 7.033, 11.186], [7.909, 4.792, 1.186], [7.048, 7.022, 2.898], [11.413, 8.876, 7.984], [6.924, 3.684, 3.662], [11.057, 9.136, 4.578], [9.319, 0.675, 1.184], [8.823, 2.793, 11.034], [1.971, 9.168, 3.03], [2.962, 1.508, 10.438], [8.673, 10.441, 9.041], [4.956, 3.445, 1.811], [2.222, 3.642, 2.649]], "Zr": [[11.149, 5.255, 6.005], [4.27, 5.475, 6.527], [5.199, 8.973, 7.157], [9.743, 3.306, 9.09], [6.708, 11.017, 4.598], [2.713, 0.208, 6.795], [10.737, 7.106, 9.078], [10.589, 2.053, 0.407], [7.911, 5.08, 10.769], [3.157, 10.64, 3.917], [5.461, 7.895, 3.866], [0.04, 7.825, 3.124], [5.26, 11.309, 1.515], [11.616, 8.965, 11.508], [0.429, 2.683, 3.031], [2.257, 5.496, 3.732], [8.015, 8.553, 9.587], [7.761, 0.035, 7.475], [4.459, 0.292, 9.326], [7.304, 3.047, 5.504], [2.918, 7.903, 1.661]]}}, "run_times": ["melt and quench on the learned potential PET-MAD-S 1.6 (with VASP's single points, to correct its pressure), 6 runs (99 to 101 atoms): 7,338 to 7,930 s each on 4 vCPUs (AMD EPYC).", "r²SCAN+rVV10 relaxation in VASP, 6 runs (99 to 101 atoms): 747 to 2,180 s each on 16 vCPUs (AMD EPYC).", "r²SCAN response to a field in VASP, 4 runs (99 to 101 atoms): 4,077 to 5,957 s each on 16 vCPUs (AMD EPYC).", "r²SCAN+rVV10 force constants in VASP, 4 runs (99 to 101 atoms): 901 to 1,752 s each on 16 vCPUs (AMD EPYC, Intel Xeon).", "r²SCAN+rVV10 elastic constants in VASP, 5 runs (99 to 101 atoms): 1,180 to 4,144 s each on 16 vCPUs (AMD EPYC, Intel Xeon).", "HSE06 levels in VASP, 4 runs (99 to 101 atoms): 408 to 578 s each on 16 vCPUs (AMD EPYC).", "r²SCAN optical spectrum in VASP, 4 runs (99 to 101 atoms): 1,108 to 1,855 s each on 16 vCPUs (AMD EPYC, Intel Xeon).", "r²SCAN+rVV10 elastic constants in VASP, with no result: 2,363 s on 16 vCPUs (AMD EPYC)."]}